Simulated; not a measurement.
{"formula": "CuHgUI6", "space_group": "C2", "property": "band gap", "method": {"name": "HSE06, without phonons or spin–orbit coupling", "program": "dft", "known_error": "We have no test on such magnets, and in our tests on four magnetic dioxides of actinides HSE06 missed the measured gap by 0.3 eV on average."}, "notes": ["Whether the gap is direct is judged in the zone of the magnetic cell, which is twice as large as the crystal's primitive cell and folds its bands.", "HSE06 with spin–orbit coupling isn't set up here for magnets.", "Spin–orbit coupling, which is left out, splits a partly filled f shell, and may change this gap markedly.", "The remaining notes are on the crystal's structure and ground state.", "r²SCAN binds monovalent Cu in halides too weakly against divalent Cu and the metal, by 0.3 to 0.5 eV for each Cu atom in our tests against measurement. So it makes the real CuCl, CuBr and CuI unstable, and halides with less Cu too stable.", "A partly filled 5f shell has several states in r²SCAN, and a calculation can end in one that is up to 0.1 eV per atom above the lowest, with another gap and another ranking of the magnetic orders.", "The ground state's moments on uranium are the spins alone, without the orbital moments that spin–orbit coupling brings. The real moments on uranium, and their order, may be quite different, or they may vanish.", "r²SCAN puts the filled 5f levels of uranium too high and the empty ones too low, which can close a gap.", "Without a U, r²SCAN+rVV10 can turn an insulating oxide or halide with moments into a metal.", "r²SCAN+rVV10 can give a metal moments that are too large, or that the real one lacks, and can choose the wrong order."], "caution": "The crystal's structure or ground state is in some doubt; see the notes after the results.", "structure": {"cell": {"a": 7.173, "b": 13.432, "c": 7.007, "beta": 88.08}, "sites": [["Cu", "2a", 0, 0, 0], ["Hg", "2b", 0, 0.2756, 0.5], ["U", "2a", 0, 0.5831, 0], ["I", "4c", 0.183, 0.0783, 0.7205], ["I", "4c", 0.172, 0.749, 0.7471], ["I", "4c", 0.22, 0.4202, 0.7828]], "relaxed_in": "r²SCAN+rVV10", "starting_structure": "a calculated one from the Alexandria database"}, "values": {"band_gap_eV": 0.27, "gap_type": "indirect", "least_direct_gap_eV": 0.35, "band_gap_with_spin_orbit_eV": null}, "ground_state": {"method": "r²SCAN+rVV10", "program": "dft", "energy_above_hull_meV_per_atom": 96, "band_gap_eV": 0.0, "band_gap_with_spin_orbit_eV": 0.0, "magnetic_order": "antiferromagnetic"}, "notes_on_the_results": {"notes": ["The remaining notes are on the crystal's structure and ground state.", "The crystal's relaxation moved far from the starting structure.", "The crystal's strongest bonds, judged by their lengths, formed chains before its relaxation, and now form a three-dimensional network.", "Spin–orbit coupling takes the ground state's density of states at the Fermi level from 0.17 to 0.25 per eV per atom."]}, "run_times": {"this_property": ["HSE06 single point with band energies, 4 runs (18 atoms, 18 k-points, spin-polarised): from 52 min (bands at 7 k-points) to 66 min (bands at 14 k-points) on 32 vCPUs (Intel Xeon), summing to 4.0 h.", "PBEsol+U single point, 2 runs (18 atoms, 4 k-points, spin-polarised): 22 s to 3.2 min each on 4 vCPUs (Intel Xeon).", "PBEsol+U search for the lowest filling of the orbitals (18 atoms, 4 k-points, spin-polarised, light settings): 5.0 min on 4 vCPUs (Intel Xeon).", "Together these used 128 vCPU-hours."]}}